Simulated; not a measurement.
{"series": "Capture at the (+1/0) level of Al_Ga in wurtzite GaN, alone and with a neighbouring defect", "what_changes": "the neighbour", "about": "These values are gathered from the members' own records, and the series may have further members that aren't given here. A pair of members is compared in the methods that have both. The methods disagree on it if two put it in opposite orders, each by more than any stated margin, and it's otherwise too close to tell if one is within that margin. Signs are counted likewise. A percentage is null where the mean size is within the margin. Agreement between methods doesn't show that they're right.", "quantities": [{"quantity": "the level above the valence band, in eV", "methods_and_checks": ["DFT, in supercells of 120 to 224 sites, with the screened hybrid HSE06, r²SCAN with 1/ε∞ of exact exchange (DD-r²SCAN), the middle-range hybrid HISS and plain r²SCAN. Each has its own band edges and its own curves, along the line between the two charges' minima. A small v is a vacancy. HSE06's levels passed their lab check, missing 55 measured ones, mostly in Si, Ge and GaN, by 0.13 eV on average (10% of the gap), while HISS's and r²SCAN's failed it. HSE06's differences within a host missed by 0.14 eV, nearly their own mean size, its only three in oxides were about 0.4 eV too shallow, and no gate oxide or silicon nitride was checked."], "members": [{"member": "Al_Ga–v_Ga", "note": "Its own record has further notes.", "DD-r²SCAN": 1.01, "HISS": 1.23, "r²SCAN": 0.02}, {"member": "Al_Ga–Li_Ga", "note": "Its own record has further notes. It's outside the gap in r²SCAN. The search for starts, in HSE06 or r²SCAN, met a state well under its own lowest Al_Ga–Li_Ga(+1), at this charge or another, in which the host had rearranged further or another defect had formed. That state wasn't taken as a start.", "r²SCAN": -0.15}, {"member": "Al_Ga–B_Ga", "note": "Its own record has further notes. It's outside the gap in r²SCAN.", "DD-r²SCAN": 0.52, "HISS": 0.7}, {"member": "Al_Ga–N_i", "DD-r²SCAN": 2.2, "HISS": 2.29, "r²SCAN": 1.41}, {"member": "Al_Ga–F_N", "note": "+1 is never the stable charge.", "DD-r²SCAN": 2.61, "HISS": 2.82, "r²SCAN": 1.78}, {"member": "Al_Ga–F_i", "note": "0 is never the stable charge. Its own record has further notes.", "DD-r²SCAN": 0.73, "HISS": 1.03, "r²SCAN": 0.02}, {"member": "Al_Ga–P_N", "note": "Its own record has further notes. It's outside the gap in r²SCAN.", "DD-r²SCAN": 0.39, "HISS": 0.4, "r²SCAN": -0.08}, {"member": "Al_Ga–Ca_Ga", "note": "Its own record has further notes.", "DD-r²SCAN": 0.34}, {"member": "Al_Ga–Mn_Ga", "note": "Its own record has further notes.", "DD-r²SCAN": 1.01, "HISS": 0.84, "r²SCAN": 0.76}, {"member": "Al_Ga–As_N", "note": "Its own record has further notes.", "r²SCAN": 0.09}]}, {"quantity": "the mean of the two charges' relaxation energies, in eV", "methods_and_checks": ["DFT, in supercells of 120 to 224 sites, with the screened hybrid HSE06, r²SCAN with 1/ε∞ of exact exchange (DD-r²SCAN), the middle-range hybrid HISS and plain r²SCAN. Each has its own band edges and its own curves, along the line between the two charges' minima. A small v is a vacancy. These missed their lab check: 20 in HSE06, mostly in GaN, were too large by 0.17 eV on average (53% of their mean), as an offset and not a factor, though changes within a host were good to 28%."], "members": [{"member": "Al_Ga–v_Ga", "note": "Its own record has further notes. In HSE06, DD-r²SCAN and HISS Al_Ga–v_Ga(0) changes its electronic state on the way to the conduction band, probably as its remaining hole hops to the carrier's atom.", "r²SCAN": 0.3}, {"member": "Al_Ga–Li_Ga", "note": "Its own record has further notes. HSE06's, DD-r²SCAN's and r²SCAN's rest on an extended curve.", "DD-r²SCAN": 0.63, "HISS": 0.79, "r²SCAN": 0.24}, {"member": "Al_Ga–B_Ga", "note": "Its own record has further notes. HSE06's, DD-r²SCAN's, HISS's and r²SCAN's rest on an extended curve.", "HISS": 1.63}, {"member": "Al_Ga–N_i", "DD-r²SCAN": 0.81, "HISS": 0.87, "r²SCAN": 0.74}, {"member": "Al_Ga–F_N", "note": "+1 is never the stable charge.", "DD-r²SCAN": 1.12, "HISS": 1.23, "r²SCAN": 0.98}, {"member": "Al_Ga–F_i", "note": "0 is never the stable charge. Its own record has further notes. HSE06's, DD-r²SCAN's, HISS's and r²SCAN's rest on an extended curve. In r²SCAN the relaxation energy of Al_Ga–F_i(+1) is from a calculated point that the curves leave out, where the carrier has partly spread.", "DD-r²SCAN": 2.53, "HISS": 2.95}, {"member": "Al_Ga–P_N", "note": "Its own record has further notes. HSE06's, DD-r²SCAN's, HISS's and r²SCAN's rest on an extended curve.", "DD-r²SCAN": 0.42, "HISS": 0.54}, {"member": "Al_Ga–Ca_Ga", "note": "Its own record has further notes. HSE06's and DD-r²SCAN's rest on an extended curve.", "DD-r²SCAN": 0.59}, {"member": "Al_Ga–Mn_Ga", "note": "Its own record has further notes.", "HISS": 0.67, "r²SCAN": 0.6}, {"member": "Al_Ga–As_N", "note": "Its own record has further notes. r²SCAN's rests on an extended curve.", "DD-r²SCAN": 0.48, "HISS": 0.57, "r²SCAN": 0.34}]}, {"quantity": "the classical barrier to capturing an electron, in eV, where the level is in the gap and the curves give one under 2.5", "methods_and_checks": ["DFT, in supercells of 120 to 224 sites, with the screened hybrid HSE06, r²SCAN with 1/ε∞ of exact exchange (DD-r²SCAN), the middle-range hybrid HISS and plain r²SCAN. Each has its own band edges and its own curves, along the line between the two charges' minima. A small v is a vacancy. These missed their lab check: half of 16 in HSE06 were 0.12 to 2.3 eV where the measured activation energy is under 0.09, so a high one doesn't show that the real capture is slow."], "members": [{"member": "Al_Ga–v_Ga", "note": "Its own record has further notes. HSE06's is 1.6 to over 2.5, by whether the extension is straight or follows the carrier's eigenvalue, whose 1.6 is usually the nearer. In HSE06 Al_Ga–v_Ga(0) changes its electronic state on the way to the conduction band, probably as its remaining hole hops to the carrier's atom."}, {"member": "Al_Ga–Li_Ga", "note": "Its own record has further notes. HSE06's is not found, as the level stops moving. HISS's rests on an extended curve. In HSE06 the carrier moves to other atoms on the way to the conduction band, and the curves follow it."}, {"member": "Al_Ga–B_Ga", "note": "Its own record has further notes. HSE06's is over 2.5."}, {"member": "Al_Ga–N_i", "r²SCAN": 0.02}, {"member": "Al_Ga–F_N", "note": "+1 is never the stable charge. DD-r²SCAN's rests on an extended curve.", "DD-r²SCAN": 0.0, "HISS": 0.0, "r²SCAN": 0.04}, {"member": "Al_Ga–F_i", "note": "0 is never the stable charge. Its own record has further notes.", "DD-r²SCAN": 0.03, "HISS": 0.06, "r²SCAN": 0.04}, {"member": "Al_Ga–P_N", "note": "Its own record has further notes."}, {"member": "Al_Ga–Ca_Ga", "note": "Its own record has further notes. HSE06's is over 2.5."}, {"member": "Al_Ga–Mn_Ga", "note": "Its own record has further notes. HSE06's, DD-r²SCAN's, HISS's and r²SCAN's rest on an extended curve."}, {"member": "Al_Ga–As_N", "note": "Its own record has further notes."}]}, {"quantity": "the classical barrier to capturing a hole, in eV, where the level is in the gap and the curves give one under 2.5", "methods_and_checks": ["DFT, in supercells of 120 to 224 sites, with the screened hybrid HSE06, r²SCAN with 1/ε∞ of exact exchange (DD-r²SCAN), the middle-range hybrid HISS and plain r²SCAN. Each has its own band edges and its own curves, along the line between the two charges' minima. A small v is a vacancy. These missed their lab check: half of 16 in HSE06 were 0.12 to 2.3 eV where the measured activation energy is under 0.09, so a high one doesn't show that the real capture is slow."], "members": [{"member": "Al_Ga–v_Ga", "note": "Its own record has further notes.", "DD-r²SCAN": 0.07, "HISS": 0.09, "r²SCAN": 0.06}, {"member": "Al_Ga–Li_Ga", "note": "Its own record has further notes. HSE06's and DD-r²SCAN's rest on an extended curve.", "DD-r²SCAN": 0.04, "HISS": 0.04}, {"member": "Al_Ga–B_Ga", "note": "Its own record has further notes. HSE06's, DD-r²SCAN's and HISS's rest on an extended curve."}, {"member": "Al_Ga–N_i"}, {"member": "Al_Ga–F_N", "note": "+1 is never the stable charge."}, {"member": "Al_Ga–F_i", "note": "0 is never the stable charge. Its own record has further notes."}, {"member": "Al_Ga–P_N", "note": "Its own record has further notes. HSE06's, DD-r²SCAN's and HISS's rest on an extended curve.", "DD-r²SCAN": 0.0, "HISS": 0.0}, {"member": "Al_Ga–Ca_Ga", "note": "Its own record has further notes. HSE06's and DD-r²SCAN's rest on an extended curve.", "DD-r²SCAN": 0.02, "HISS": 0.03}, {"member": "Al_Ga–Mn_Ga", "note": "Its own record has further notes. HSE06's, DD-r²SCAN's and r²SCAN's rest on an extended curve.", "DD-r²SCAN": 0.09, "HISS": 0.04, "r²SCAN": 0.02}, {"member": "Al_Ga–As_N", "note": "Its own record has further notes. HSE06's, DD-r²SCAN's, HISS's and r²SCAN's rest on an extended curve.", "DD-r²SCAN": 0.03, "HISS": 0.01, "r²SCAN": 0.04}]}]}